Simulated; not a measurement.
{"formula": "Ca7H12Cl2", "space_group": "P-6", "property": "Raman spectrum", "method": {"name": "harmonic modes at Γ, from force constants, Born charges and Raman tensors by perturbation theory in r²SCAN, with Placzek's formula for a powder's areas at 532 nm and 300 K, off resonance", "program": "The DFT code, with our own scripts for the modes, their symmetries and their areas", "known_error": "In our tests on 40 insulators, half of 110 measured Raman lines were met within 1.4%, and nine in ten within 7%; the line of largest area was the one that is measured strongest in 8 of 10 crystals (whose spectra we took from memory), and no efficiency was set against a measured one."}, "notes": ["Strongest means of largest area. Widths aren't calculated, and a narrow line may stand taller.", "Only a few kinds of bond are examined in naming a mode's motion, so it may also stretch others.", "Polar modes are given at their transverse frequencies, with only the Raman area that is scattered within about 15 cm⁻¹ of those. Their longitudinal and oblique waves scatter at other frequencies, and are left out of the lines, the total and the shares.", "Stability away from Γ wasn't calculated.", "The remaining notes are on the crystal's structure and ground state.", "The gap in r²SCAN is typically 20 to 30% too narrow, by our tests."], "caution": "Some of these results are doubtful; see the notes after them.", "values": {"lines_allowed_by_symmetry": 32, "strongest_line_cm-1": 746, "strongest_line_percent_of_area": 17, "strongest_line_efficiency_1e-9_per_cm_per_sr": 34, "total_efficiency_1e-9_per_cm_per_sr": 200, "lines": [{"frequency_cm-1": 134, "symmetry": "E″", "area_percent_of_strongest": 3, "kinetic_energy_and_motion": "Ca 99%"}, {"frequency_cm-1": 138, "symmetry": "A′", "area_percent_of_strongest": "<1", "kinetic_energy_and_motion": "Ca 98%"}, {"frequency_cm-1": 139, "symmetry": "E′", "area_percent_of_strongest": "<1", "kinetic_energy_and_motion": "Ca 66%, Cl 33%"}, {"frequency_cm-1": 152, "symmetry": "E′", "area_percent_of_strongest": 3, "kinetic_energy_and_motion": "Ca 55%, Cl 44%"}, {"frequency_cm-1": 157, "symmetry": "E″", "area_percent_of_strongest": 4, "kinetic_energy_and_motion": "Ca 99%"}, {"frequency_cm-1": 160, "symmetry": "A′", "area_percent_of_strongest": 29, "kinetic_energy_and_motion": "Ca 99%"}, {"frequency_cm-1": 173, "symmetry": "E′", "area_percent_of_strongest": 3, "kinetic_energy_and_motion": "Cl 67%, Ca 33%"}, {"frequency_cm-1": 188, "symmetry": "E′", "area_percent_of_strongest": 11, "kinetic_energy_and_motion": "Ca 78%, Cl 21%"}, {"frequency_cm-1": 227, "symmetry": "A′", "area_percent_of_strongest": 8, "kinetic_energy_and_motion": "Ca 99%"}, {"frequency_cm-1": 233, "symmetry": "E′", "area_percent_of_strongest": 12, "kinetic_energy_and_motion": "Ca 91%"}, {"frequency_cm-1": 244, "symmetry": "A′", "area_percent_of_strongest": 1, "kinetic_energy_and_motion": "Ca 99%"}, {"frequency_cm-1": 247, "symmetry": "E′", "area_percent_of_strongest": 4, "kinetic_energy_and_motion": "Ca 93%"}, {"frequency_cm-1": 591, "symmetry": "E′", "area_percent_of_strongest": 16, "kinetic_energy_and_motion": "H 98%; stretches Ca–H"}, {"frequency_cm-1": 650, "symmetry": "E″", "area_percent_of_strongest": 9, "kinetic_energy_and_motion": "H 99%; stretches Ca–H"}, {"frequency_cm-1": 735, "symmetry": "A′", "area_percent_of_strongest": 98, "kinetic_energy_and_motion": "H 100%; stretches Ca–H"}, {"frequency_cm-1": 746, "symmetry": "A′", "area_percent_of_strongest": 100, "kinetic_energy_and_motion": "H 99%; stretches Ca–H"}, {"frequency_cm-1": 779, "symmetry": "E′", "area_percent_of_strongest": 2, "kinetic_energy_and_motion": "H 98%; stretches Ca–H"}, {"frequency_cm-1": 827, "symmetry": "A′", "area_percent_of_strongest": 9, "kinetic_energy_and_motion": "H 99%; stretches Ca–H"}, {"frequency_cm-1": 834, "symmetry": "E″", "area_percent_of_strongest": 16, "kinetic_energy_and_motion": "H 99%; stretches Ca–H"}, {"frequency_cm-1": 863, "symmetry": "E′", "area_percent_of_strongest": 11, "kinetic_energy_and_motion": "H 99%; stretches Ca–H"}, {"frequency_cm-1": 899, "symmetry": "A′", "area_percent_of_strongest": 23, "kinetic_energy_and_motion": "H 100%; stretches Ca–H"}, {"frequency_cm-1": 912, "symmetry": "E′", "area_percent_of_strongest": 20, "kinetic_energy_and_motion": "H 99%; stretches Ca–H"}, {"frequency_cm-1": 926, "symmetry": "E″", "area_percent_of_strongest": 3, "kinetic_energy_and_motion": "H 99%; stretches Ca–H"}, {"frequency_cm-1": 949, "symmetry": "A′", "area_percent_of_strongest": 23, "kinetic_energy_and_motion": "H 100%; stretches Ca–H"}, {"frequency_cm-1": 954, "symmetry": "E′", "area_percent_of_strongest": 42, "kinetic_energy_and_motion": "H 100%; stretches Ca–H"}, {"frequency_cm-1": 1002, "symmetry": "A′", "area_percent_of_strongest": 13, "kinetic_energy_and_motion": "H 100%; stretches Ca–H"}, {"frequency_cm-1": 1008, "symmetry": "E″", "area_percent_of_strongest": 50, "kinetic_energy_and_motion": "H 100%; stretches Ca–H"}, {"frequency_cm-1": 1010, "symmetry": "E′", "area_percent_of_strongest": 4, "kinetic_energy_and_motion": "H 99%; stretches Ca–H"}, {"frequency_cm-1": 1043, "symmetry": "E′", "area_percent_of_strongest": 32, "kinetic_energy_and_motion": "H 99%; stretches Ca–H"}, {"frequency_cm-1": 1099, "symmetry": "A′", "area_percent_of_strongest": 2, "kinetic_energy_and_motion": "H 99%; stretches Ca–H"}, {"frequency_cm-1": 1118, "symmetry": "E′", "area_percent_of_strongest": 14, "kinetic_energy_and_motion": "H 99%; stretches Ca–H"}, {"frequency_cm-1": 1163, "symmetry": "A′", "area_percent_of_strongest": 22, "kinetic_energy_and_motion": "H 99%; stretches Ca–H"}], "optical_modes_by_where_symmetry_allows_them": {"Raman": "12A′ + 6E″", "infrared": "8A″", "Raman and infrared": "14E′"}, "mean_electronic_permittivity": 3.93}, "structure": {"cell": {"a": 9.296, "c": 3.664}, "sites": [["Ca", "1a", 0, 0, 0], ["Ca", "3j", 0.4112, 0.1054, 0], ["Ca", "3k", 0.1149, 0.7181, 0.5], ["H", "3j", 0.1174, 0.2752, 0], ["H", "3j", 0.4232, 0.3647, 0], ["H", "3k", 0.0476, 0.4386, 0.5], ["H", "3k", 0.2152, 0.1144, 0.5], ["Cl", "1c", "1/3", "2/3", 0], ["Cl", "1f", "2/3", "1/3", 0.5]], "relaxed_in": "r²SCAN", "starting_structure": "a calculated one from the Materials Project"}, "ground_state": {"method": "r²SCAN", "program": "dft", "energy_above_hull_meV_per_atom": 0, "magnetic_order": "none"}, "notes_on_the_results": {"notes": ["The line at 735 cm⁻¹ is 98% as strong as the strongest, so a small error could make them change places.", "In the vibration at 746 cm⁻¹, with the largest move of an atom taken as 0.1 Å, the first-order changes of length include −0.08 to +0.10 Å for Ca–H (2.22 to 2.61 Å long, and changing most at 2.38).", "For the three strongest lines, the sites with at least 15% of the kinetic energy are: H4 (38%), H3 (28%) and H2 (28%) in the A′ line at 746 cm⁻¹; H4 (77%) in the A′ line at 735 cm⁻¹; H3 (75%) and H1 (19%) in the E″ line at 1008 cm⁻¹. An element's sites are numbered in the structure's order."]}, "run_times": {"this_property": ["r²SCAN DFPT Γ-point phonons, permittivity and Born charges with their ground state (21 atoms, 63 k-points, further k-points of its own for the field's response): 29 s on 16 vCPUs (AMD EPYC).", "r²SCAN DFPT Raman tensors and χ⁽²⁾ with their ground state (21 atoms, 20 k-points, further k-points of its own for the field's response): 29 s on 16 vCPUs (AMD EPYC).", "Together these used 15 vCPU-minutes."]}}